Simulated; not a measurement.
{"formula": "NbNi5Zn2", "space_group": "I4/mmm", "property": "plasma frequency and Fermi velocity", "method": {"name": "r²SCAN", "program": "The DFT code and BoltzTraP2 26.3.1", "known_error": "In our tests on 28 metals, its plasma frequencies missed the measured ones by 13% in the median and were mostly too high, most of all in the magnets Fe and FeSn, at 1.7 and 2.6 times the measured."}, "notes": ["BoltzTraP2 interpolated the bands from 212 irreducible k-points. The sums over the Fermi surface are at 300 K, without spin–orbit coupling. The plasma frequency is Drude's, unscreened. All electrons are taken to have one mean free path λ, which isn't calculated. Correlations that make electrons heavier are left out."], "structure": {"cell": {"a": 3.67, "c": 14.041}, "sites": [["Nb", "2a", 0, 0, 0], ["Ni", "2b", 0, 0, 0.5], ["Ni", "8g", 0, 0.5, 0.1262], ["Zn", "4e", 0, 0, 0.2527]], "relaxed_in": "r²SCAN", "starting_structure": "a calculated one from the Alexandria database"}, "values": {"plasma_frequency_eV": 3.01, "rms_fermi_velocity_1e5_m_per_s": 3.5, "resistivity_times_mean_free_path_1e-16_ohm_m2": 20.2, "lowest_plasma_frequency_eV": 2.52, "highest_plasma_frequency_eV": 3.22, "resistivity_times_mean_free_path_along_best_axis_1e-16_ohm_m2": 17.2, "resistivity_times_mean_free_path_along_worst_axis_1e-16_ohm_m2": 31.7}, "ground_state": {"method": "r²SCAN", "program": "dft", "energy_above_hull_meV_per_atom": 0, "magnetic_order": "none"}, "notes_on_the_results": {"notes": ["The plasma frequency is 3.22 eV in the ab plane and 2.52 along c, with a root mean square of 3.01. On their own k-mesh, these sums have 0.33 states per eV and atom at the Fermi level.", "The resistivity times λ is 17.2 × 10⁻¹⁶ Ω m² in the ab plane and 31.7 along c, with a harmonic mean of 20.2."]}, "run_times": {"this_property": ["r²SCAN single point with band energies, 2 runs (8 atoms, 512 k-points): 14 s (bands at 87 k-points) and 21 s (bands at 212 k-points) on 4 vCPUs (AMD EPYC).", "r²SCAN single point with band energies (8 atoms, 512 k-points, bands at 320 k-points): 10 s on 16 vCPUs (AMD EPYC).", "BoltzTraP2, band interpolation and Boltzmann transport, 2 runs (8 atoms, 6 bands): 4 s (87 irreducible k-points) and 6 s (212 irreducible k-points) on 4 vCPUs (Intel Xeon).", "Together these used 5.7 vCPU-minutes."]}}